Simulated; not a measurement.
{"subject": "GaSb with Mg on 6.25% of the Ga sites (1.1×10²¹ cm⁻³)", "series": ["Dopants on 6.25% of the Ga sites of GaSb (1.1×10²¹ cm⁻³)", "Mg on Ga in GaSb"], "host": {"name": "GaSb", "space_group": "F-43m", "conventional_vectors_ang": {"a": [0.0, 0.0, -6.105], "b": [0.0, 6.105, 0.0], "c": [6.105, 0.0, 0.0]}, "about": "Its lattice was relaxed beforehand in our DFT code, with r²SCAN+rVV10.", "conduction_edge_at": "Γ", "valence_edge_at": "Γ"}, "cell": {"about": "One neutral dopant in a periodic cell with the undoped lattice, so the dopants form an ordered array, all of them substitutional, with no pairs, clusters or compensating defects. It doesn't show whether so much can be dissolved, or how much of it would be active in a real sample. In particular, one neutral dopant can't form a negative DX centre by taking another's electron.", "formula": "Ga15Sb16Mg", "nearest_dopants_apart_ang": 10.6, "vectors_ang": [[-6.105, 6.105, 6.105], [6.105, -6.105, 6.105], [6.105, 6.105, -6.105]]}, "structure": {"method": "r²SCAN in VASP 6.6.1 (our patched build), on a k-mesh of 3×3×3, through Γ, with our own optimiser. PBEsol first relaxed 6 starts with no symmetry in a cell of 64 atoms: the dopant on its site, with its neighbours moved out or in, with a bond broken in either of two ways, and shaken. r²SCAN then relaxed the lowest few there, each with the symmetry that it nearly had, and the best once more with no symmetry and a bond stretched. The lowest, and up to three others that might be lower at this concentration, were then relaxed in this cell. A form with less symmetry is taken only if it's lower by about 0.03 eV. In r²SCAN, a dopant whose valence differs from the replaced atom's began with a moment, and unless one is given lost it, or was lower without it. A hybrid's own relaxation, which wasn't run, might trap a carrier that this leaves free.", "site": "Ga site, beside 4 Sb", "point_group": "-43m", "keeps_the_site's_symmetry": true, "dopant's_move_ang": 0.0, "bonds_ang": ["Sb 2.725", "Sb 2.725", "Sb 2.725", "Sb 2.725"], "the_replaced_atom's_bonds_ang": ["Sb 2.643", "Sb 2.643", "Sb 2.643", "Sb 2.643"], "atoms_near_the_dopant_ang": ["Mg 0.000 0.000 0.000", "Sb 1.573 -1.573 -1.573", "Sb -1.573 -1.573 1.573", "Sb -1.573 1.573 -1.573", "Sb 1.573 1.573 1.573"]}, "lattice_strain": {"method": "r²SCAN in VASP 6.6.1 (our patched build): the doped cell's stress, less the undoped cell's and corrected for the plane waves' cutoff and the forces left on its atoms, over the host's stiffness. This is the strain that would free the cell, to first order, averaged over the dopant's orientations. It includes the free carriers' own effect. The bands below are at the undoped lattice, and the gap's further change is the undoped host's under this strain, in r²SCAN.", "known_error": "Against measured lattices, for 17 dopants in Si, Ge, diamond, GaAs, GaSb and two oxides, the median error in the strain over the dopants' density was 0.25 Å³, or 9%, with every sign right, which passed our check. In those oxides, Nb's in SrTiO₃ was 1% too large, and Sn's in In₂O₃ 37% too small. It has no layered host.", "mean_linear_strain_percent": 0.284, "linear_strain_over_the_dopants'_density_ang3": 2.59, "gap's_further_change_eV": -0.065}, "bands": {"method": "Each method is a self-consistent run in VASP 6.6.1 (our patched build) on the structure above, with a Gaussian smearing of 0.08 eV and no spin–orbit coupling. Our own script unfolds its orbitals by projecting them on the host's Bloch states. A doped cell's band edge is where most of the weight of the host's edge state has gone, so the dopant's own states may lie in the gap beyond it. Where the dopant splits degenerate states, an edge or valley is the mean of those that fold onto one k-point of the cell. Changes are from the same cell with no dopant, and an edge's own shift is against the mean potential at the cores of the host's atoms beyond the dopant's neighbours. A share on an atom is that of the weight within all the atoms' spheres. Carriers count as free where over half of their orbital (or 35%, if that gives a whole number of them) lies on the host's few states nearest the edge, or nearly all on its nearest dozen, and the edge itself holds some. Two filled orbitals that share one such state evenly count as one. The plane waves reach 430 eV, with the PAW files Ga_d_GW, Mg_GW and Sb_GW. The undoped host's Fermi surface for that many carriers comes from fine k-meshes of its primitive cell, in the same method, at 0 K, and gives the rigid bands' values. The unfolded band's shift and slope at 4 pairs of k-points then give the values with the dopant, and those with the same carriers in a uniform background in its place. Those points lie away from the array's Bragg planes, on HSE06's surface for the nearest of 0.5, 1, 2 or 3 carriers in the cell. An ordered array also slows an orbital just by mixing in the host's states that it folds nearby, as a random alloy wouldn't. So the slope is divided by that which the same mixture of up to 14 of the nearest would have in the rigid bands. The Fermi level and the edges keep the array's repulsion between those states, except among nearly level ones, whose mean is taken. The optical mass is ne²/ε₀ωp², with ωp unscreened, so a measured plasma edge lies lower by about √ε∞. It has no enhancement by phonons. None of these functionals has the carriers' dynamical screening, which narrows a real doped crystal's gap, and only the hybrid has part of their exchange. The absorption edge is the lowest vertical transition that the carriers don't block, whether or not it's allowed, with no excitons or band tails. The band that holds no carriers is taken to shift as its edge does. The array folds host states near the valence edge onto each other, and the dopant's self-consistent potential mixes them. The scattering potential is the root-mean-square matrix element between those that first become nearly level, about 0.32 eV from the edge and 0.73 Å⁻¹ apart, times the cell's volume. Where a second band is nearly level at the same wavevector, the mean includes the element with it too, which may be zero by symmetry. In the Born approximation the rate of scattering between them goes as its square. It isn't a mobility, and says nothing of scattering between other states. It's left out where the dopant mixes them strongly with further levels.", "known_error": "The masses missed our check against measured plasma energies: for 10 pairs of host and dopant, HSE06's median error was 32%, and the meta-GGAs' 19 to 34%. In HSE06, Mo in In₂O₃ got no mass, and counts as a miss. P in Ge was within 1%, Sn in In₂O₃ about 10% too light, C in GaAs 45% too heavy, and Nb in SrTiO₃ 65% too light. Two labs' masses for Al in ZnO themselves differ by a factor of 1.8. The rise of the absorption edge, or of the Fermi level over the valence edge, missed our check: for 10 donors in oxides and GaN, HSE06's was always above the measured one, by a median of 0.24 eV, or 82%, and the meta-GGAs' by 0.23 to 0.29 eV. It had the right order in 39 of the 41 pairs of one lab's samples that differ by over 0.05 eV. The gap's narrowing by carriers missed our check: for Si in β-Ga₂O₃ and Zn in GaAs, HSE06 gave only about 12% of that inferred from measurements, and the meta-GGAs about 5%. In our tests on F in ZnO and Al in Si, a cutoff of 620 eV with finer grids moved the meta-GGAs' change of gap, Fermi level and mass by at most 1%. For Al in 54 atoms of Si, a finer k-mesh moved HSE06's by 3%, 1% and under 1%. The array's shape matters. For 147 dopants in two shapes of cell, scaled to one concentration, r²SCAN's change of gap differed by a median of 0.012 eV (28% of it), and for one in ten by over 0.04 eV, or more than its own size. Between two shapes of cell, for 120 donors and acceptors in r²SCAN, the dopant's effect on the Fermi level differed by a median of 0.006 eV (2% of its depth), and for one in ten by over 0.04 eV (9%). Its effect on the mass differed by under 4% of the mass for nine in ten. ", "HSE06, a screened hybrid": {"k_mesh": "2×2×2, shifted off Γ", "spin": "It was run without spin.", "outcome": "Each dopant gives 1 free hole to the host's valence band, or 1.1×10²¹ cm⁻³.", "undoped_gap_eV": 0.838, "gap_change_eV": 0.048, "conduction_edge": {"shift_eV": 0.139, "weight_kept_percent": 86, "on_the_dopant_percent": 0.2}, "valence_edge": {"shift_eV": 0.09, "weight_kept_percent": 98, "on_the_dopant_percent": 0.5}, "next_valleys": [{"band": "conduction", "at": "L", "from_the_edge_when_undoped_eV": 0.178, "change_eV": -0.039}, {"band": "conduction", "at": "0.81 of the way from Γ to X", "from_the_edge_when_undoped_eV": 0.527, "change_eV": -0.063}], "free_holes": {"with_the_dopant": {"fermi_level_below_the_valence_edge_eV": 0.359, "fermi_level_below_the_conduction_edge_eV": 1.246, "absorption_edge's_rise_eV": 0.701, "optical_mass_in_electron_masses": 0.361, "unscreened_plasma_energy_eV": 2.05}, "undoped_in_a_uniform_background": {"gap_change_eV": -0.028, "fermi_level_below_the_valence_edge_eV": 0.388, "absorption_edge's_rise_eV": 0.653, "optical_mass_in_electron_masses": 0.344, "unscreened_plasma_energy_eV": 2.1}, "undoped_with_rigid_bands": {"fermi_level_below_the_valence_edge_eV": 0.386, "absorption_edge's_rise_eV": 0.679, "optical_mass_in_electron_masses": 0.344, "unscreened_plasma_energy_eV": 2.1, "states_at_the_fermi_level_per_eV_cm3": 4.7e+21}}, "band_at_the_fermi_surface": {"slope_over_the_undoped_band's": 0.95, "at_each_pair_of_k_points": [0.94, 0.96, 0.95, 0.95], "with_only_the_seven_nearest_put_down_to_the_array": 0.95, "with_the_array's_own_slowing": 0.92, "weight_kept_percent": 90, "on_the_dopant_percent": 0.8, "mostly_in_its_shell": "p", "on_the_replaced_atom_when_undoped_percent": 1.5}, "scattering_potential_for_holes_eV_ang3": 63.0}, "r²SCAN, a meta-GGA": {"k_mesh": "6×6×6, shifted off Γ", "spin": "It was run without spin.", "outcome": "Each dopant gives 1 free hole to the host's valence band, or 1.1×10²¹ cm⁻³.", "gap_change_eV": 0.074, "conduction_edge": {"shift_eV": 0.159, "weight_kept_percent": 86, "on_the_dopant_percent": 0.3}, "valence_edge": {"shift_eV": 0.086, "weight_kept_percent": 97, "on_the_dopant_percent": 0.5}, "next_valleys": [{"band": "conduction", "at": "L", "from_the_edge_when_undoped_eV": 0.195, "change_eV": -0.046}, {"band": "conduction", "at": "0.81 of the way from Γ to X", "from_the_edge_when_undoped_eV": 0.559, "change_eV": -0.067}], "free_holes": {"with_the_dopant": {"fermi_level_below_the_valence_edge_eV": 0.355, "fermi_level_below_the_conduction_edge_eV": 0.934, "absorption_edge's_rise_eV": 0.734, "optical_mass_in_electron_masses": 0.364, "unscreened_plasma_energy_eV": 2.04}, "undoped_in_a_uniform_background": {"gap_change_eV": 0.001, "fermi_level_below_the_valence_edge_eV": 0.385, "absorption_edge's_rise_eV": 0.692, "optical_mass_in_electron_masses": 0.345, "unscreened_plasma_energy_eV": 2.1}, "undoped_with_rigid_bands": {"fermi_level_below_the_valence_edge_eV": 0.388, "absorption_edge's_rise_eV": 0.693, "optical_mass_in_electron_masses": 0.343, "unscreened_plasma_energy_eV": 2.1, "states_at_the_fermi_level_per_eV_cm3": 4.8e+21}, "rigid_bands'_change_with_spin_orbit_coupling": {"fermi_level's_depth_eV": 0.197, "optical_mass_percent": 30}}, "band_at_the_fermi_surface": {"slope_over_the_undoped_band's": 0.94, "at_each_pair_of_k_points": [0.93, 0.94, 0.94, 0.94], "with_only_the_seven_nearest_put_down_to_the_array": 0.93, "with_the_array's_own_slowing": 0.91, "weight_kept_percent": 89, "on_the_dopant_percent": 0.8, "mostly_in_its_shell": "p", "on_the_replaced_atom_when_undoped_percent": 1.5}, "scattering_potential_for_holes_eV_ang3": 63.0}, "TASK, a meta-GGA made for band gaps": {"k_mesh": "6×6×6, shifted off Γ", "spin": "It was run without spin.", "outcome": "Each dopant gives 1 free hole to the host's valence band, or 1.1×10²¹ cm⁻³.", "gap_change_eV": 0.094, "conduction_edge": {"shift_eV": 0.185, "weight_kept_percent": 86, "on_the_dopant_percent": 0.2}, "valence_edge": {"shift_eV": 0.091, "weight_kept_percent": 97, "on_the_dopant_percent": 0.5}, "next_valleys": [{"band": "conduction", "at": "L", "from_the_edge_when_undoped_eV": 0.225, "change_eV": -0.061}, {"band": "conduction", "at": "0.81 of the way from Γ to X", "from_the_edge_when_undoped_eV": 0.683, "change_eV": -0.094}], "free_holes": {"with_the_dopant": {"fermi_level_below_the_valence_edge_eV": 0.379, "fermi_level_below_the_conduction_edge_eV": 1.362, "absorption_edge's_rise_eV": 0.77, "optical_mass_in_electron_masses": 0.353, "unscreened_plasma_energy_eV": 2.07}, "undoped_in_a_uniform_background": {"gap_change_eV": 0.002, "fermi_level_below_the_valence_edge_eV": 0.412, "absorption_edge's_rise_eV": 0.711, "optical_mass_in_electron_masses": 0.332, "unscreened_plasma_energy_eV": 2.14}, "undoped_with_rigid_bands": {"fermi_level_below_the_valence_edge_eV": 0.415, "absorption_edge's_rise_eV": 0.712, "optical_mass_in_electron_masses": 0.33, "unscreened_plasma_energy_eV": 2.14, "states_at_the_fermi_level_per_eV_cm3": 4.5e+21}}, "band_at_the_fermi_surface": {"slope_over_the_undoped_band's": 0.94, "at_each_pair_of_k_points": [0.92, 0.94, 0.94, 0.94], "with_only_the_seven_nearest_put_down_to_the_array": 0.93, "with_the_array's_own_slowing": 0.9, "weight_kept_percent": 90, "on_the_dopant_percent": 0.7, "mostly_in_its_shell": "p", "on_the_replaced_atom_when_undoped_percent": 1.5}, "scattering_potential_for_holes_eV_ang3": 65.0}, "LAK, a meta-GGA made for gaps and bonding": {"k_mesh": "6×6×6, shifted off Γ", "spin": "It was run without spin.", "outcome": "Each dopant gives 1 free hole to the host's valence band, or 1.1×10²¹ cm⁻³.", "gap_change_eV": 0.054, "conduction_edge": {"shift_eV": 0.148, "weight_kept_percent": 85, "on_the_dopant_percent": 0.2}, "valence_edge": {"shift_eV": 0.095, "weight_kept_percent": 97, "on_the_dopant_percent": 0.6}, "next_valleys": [{"band": "conduction", "at": "L", "from_the_edge_when_undoped_eV": 0.132, "change_eV": -0.035}, {"band": "conduction", "at": "0.81 of the way from Γ to X", "from_the_edge_when_undoped_eV": 0.467, "change_eV": -0.053}], "free_holes": {"with_the_dopant": {"fermi_level_below_the_valence_edge_eV": 0.357, "fermi_level_below_the_conduction_edge_eV": 1.164, "absorption_edge's_rise_eV": 0.702, "optical_mass_in_electron_masses": 0.37, "unscreened_plasma_energy_eV": 2.02}, "undoped_in_a_uniform_background": {"gap_change_eV": -0.01, "fermi_level_below_the_valence_edge_eV": 0.387, "absorption_edge's_rise_eV": 0.668, "optical_mass_in_electron_masses": 0.351, "unscreened_plasma_energy_eV": 2.08}, "undoped_with_rigid_bands": {"fermi_level_below_the_valence_edge_eV": 0.388, "absorption_edge's_rise_eV": 0.68, "optical_mass_in_electron_masses": 0.349, "unscreened_plasma_energy_eV": 2.08, "states_at_the_fermi_level_per_eV_cm3": 4.7e+21}}, "band_at_the_fermi_surface": {"slope_over_the_undoped_band's": 0.94, "at_each_pair_of_k_points": [0.93, 0.95, 0.94, 0.94], "with_only_the_seven_nearest_put_down_to_the_array": 0.94, "with_the_array's_own_slowing": 0.91, "weight_kept_percent": 89, "on_the_dopant_percent": 0.9, "mostly_in_its_shell": "p", "on_the_replaced_atom_when_undoped_percent": 1.5}, "scattering_potential_for_holes_eV_ang3": 65.0}}, "run_times": ["PBEsol relaxation of a doped cell in VASP, 6 runs (64 atoms): 109 to 318 s each on 16 vCPUs (AMD EPYC).", "r²SCAN relaxation of a doped cell in VASP, 2 runs (64 atoms): 764 to 4,553 s each on 32 vCPUs (AMD EPYC, Intel Xeon).", "r²SCAN relaxation of a doped cell in VASP (32 atoms): 639 s on 16 vCPUs (AMD EPYC).", "r²SCAN bands of the doped cell in VASP (32 atoms): 437 s on 32 vCPUs (Intel Xeon).", "r²SCAN stress of the doped cell in VASP (32 atoms): 556 s on 16 vCPUs (AMD EPYC).", "r²SCAN stress of the undoped cell in VASP (32 atoms): 718 s on 16 vCPUs (AMD EPYC).", "r²SCAN bands of the undoped cell in VASP (32 atoms): 715 s on 32 vCPUs (Intel Xeon).", "r²SCAN bands of the undoped cell with carriers in a uniform background in VASP (32 atoms): 478 s on 32 vCPUs (AMD EPYC).", "TASK bands of the doped cell in VASP (32 atoms): 664 s on 32 vCPUs (AMD EPYC).", "TASK bands of the undoped cell in VASP (32 atoms): 531 s on 32 vCPUs (Intel Xeon).", "TASK bands of the undoped cell with carriers in a uniform background in VASP (32 atoms): 555 s on 32 vCPUs (AMD EPYC).", "LAK bands of the doped cell in VASP (32 atoms): 573 s on 32 vCPUs (AMD EPYC).", "LAK bands of the undoped cell in VASP (32 atoms): 472 s on 32 vCPUs (Intel Xeon).", "LAK bands of the undoped cell with carriers in a uniform background in VASP (32 atoms): 356 s on 32 vCPUs (AMD EPYC).", "HSE06 bands of the doped cell in VASP (32 atoms): 2,087 s on 32 vCPUs (Intel Xeon).", "HSE06 bands of the undoped cell in VASP (32 atoms): 2,316 s on 32 vCPUs (Intel Xeon).", "HSE06 bands of the undoped cell with carriers in a uniform background in VASP (32 atoms): 2,280 s on 32 vCPUs (Intel Xeon)."]}